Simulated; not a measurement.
{"formula": "Al6C3N2", "space_group": "R-3m", "property": "point defect", "of": {"defect": "Al vacancy", "site": ["Al", "6c", 0, 0, 0.3087]}, "method": {"name": "r²SCAN supercell at one k-point, searched from several starting structures in PBEsol, corrected for its size, and set against HSE06's band edges", "program": "VASP 6.6.1, with our DFT code for the band edges and the permittivity, and pydefect 0.10.1 for the correction", "known_error": "This sort of defect wasn't checked systematically, but donors' levels deeper than 0.1 eV were 0.4 eV from measured ones on average, and anion vacancies' 0.6 eV; formation energies were 0.5 eV off for Schottky and Frenkel pairs, nearly all in halides, and a like calculation of neutral oxygen vacancies was 0.8 eV off; those tests had no host whose gap r²SCAN closes."}, "notes": ["At a charge of −1 or above, the vacancy's holes can bond the anions around it in many ways. So further starting structures brought those anions together, or moved one towards the empty site. The most promising new structures, if any, were also relaxed in r²SCAN, and count where it finds them clearly lower. A still lower one isn't ruled out."], "caution": "Some of these results are doubtful; see the notes after them.", "values": {"host_band_gap_eV": 0.41, "stable_charges": [-2, -3], "further_charges_may_be_stable": true, "transition_levels": [{"charges": "-2/-3", "above_valence_band_eV": null, "below_conduction_band_eV": null}], "formation_energy_with_fermi_level_at_valence_band_top_eV": {"-2": null, "-3": 2.15}, "formation_energy_with_fermi_level_in_mid_gap_eV": null, "growth_for_these_energies": {"favours_the_defect": "most", "chemical_potentials_from_elements_at_0_K_eV": {"Al": -0.39}, "in_equilibrium_with": ["the phases into which the crystal would decompose, in its place", "elemental C", "solid Al₄C₃ from the Materials Project"]}, "opposite_growth": {"chemical_potentials_from_elements_at_0_K_eV": {"Al": 0.0}, "in_equilibrium_with": ["the phases into which the crystal would decompose, in its place", "elemental Al"], "adds_to_formation_energy_eV": 0.39}}, "structure": {"cell": {"a": 3.257, "c": 40.257}, "sites": [["Al", "6c", 0, 0, 0.0873], ["Al", "6c", 0, 0, 0.1893], ["Al", "6c", 0, 0, 0.3087], ["C", "3a", 0, 0, 0], ["C", "6c", 0, 0, 0.1349], ["N", "6c", 0, 0, 0.2636]], "relaxed_in": "r²SCAN", "starting_structure": "a measured one from the Crystallography Open Database"}, "ground_state": {"method": "r²SCAN", "program": "our DFT code", "energy_above_hull_meV_per_atom": 101, "magnetic_order": "none"}, "notes_on_the_results": {"notes": ["Charges from +1 to −3 were calculated, in a supercell of 99 atoms whose images lie 9.8 Å apart. There, at one mean-value k-point, away from Γ, VASP relaxed 14 defect structures with PBEsol, and then, with r²SCAN, the best at each charge that the defect held. A relaxation stops, often at its first step in the second functional, once it is predicted to gain under 4 meV more in the first or 8 meV in the second, and that gain is counted. One that runs out of steps may have up to 50 meV left. The size correction (after Kumagai and Oba) uses a static permittivity of 12.2 to 13.2 by axis, from our DFT code's perturbation theory with r²SCAN. That functional gives this crystal next to no gap, so the permittivity is a rough one, from a coarse k-mesh that avoids the points of high symmetry, and with the response to a field in HSE06. Of three sites it is on the one that is lowest at a charge of −3, by 4.38 and 5.89 eV in PBEsol. Its other charges were started only there, and on another site its levels may differ.", "Aligned by the mean electrostatic potential, HSE06's valence-band top lies 0.47 eV below r²SCAN's, and its conduction-band bottom 0.08 eV below r²SCAN's, whose gap is 0.02 eV with the supercell's settings. Since its bands meet or nearly do, r²SCAN's edges needn't be the same states as HSE06's, so whatever rests on them is rough. Unless it is said below, a deep level stays put while those edges move, so its depth changes by that edge's shift.", "The level (−2/−3) isn't settled: at a charge of −2, no state was found that holds its hole, but with a calculated band mass of 1.9 free-electron masses that would be bound too tightly for a hydrogen-like model. It isn't known whether the defect can turn positive.", "At a charge of −3, its nearest N (at first 1.81 Å away) moves about 0.2 Å outwards, and its 3 nearest C (at first 2.13 Å away) move about 0.15 Å outwards.", "These energies put the crystal 101 meV per atom above its competing phases of other formulas, so it is taken as level with them, which narrows the chemical potentials' range or fixes them.", "These further numbers aren't settled. With a calculated band mass of 1.9 free-electron masses, a hydrogen-like model would bind the hole at a charge of −2 by roughly 1.4 eV, though it doesn't hold for so tight an orbit.", "Whether a charge more positive than −2 is stable isn't known, since that turns on an energy that this method can't give.", "These numbers aren't settled, and are only for information. With the Fermi level at the valence-band top, the formation energy came out at 1.49 eV or less at a charge of 0, 1.65 eV or less at −1 and 1.90 eV or less at −2. A bound isn't a run's energy, but that of the next charge with a weakly bound carrier added. In mid-gap the formation energy came out at 1.45 eV or less.", "N₂ is taken as no richer than at 1000 K and 1 bar, and all else is at 0 K. No growth is in equilibrium with so unstable a crystal. Its own atoms' chemical potentials are on average 0.10 eV higher than those that are used, and one element's may be many times that, which would shift the formation energies, but not the levels.", "The size correction reaches 1.8 eV, so the energy at a charge of −3 is less sure. With so narrow a gap in r²SCAN the bands are far from parabolic, so the band mass is rough, and so is a shallow level's depth.", "The remaining notes are on the crystal's structure and ground state.", "The ground state's bands, in r²SCAN, touch or overlap only slightly, and that functional can close a real gap."]}, "run_times": {"this_property": ["Our DFT code, r²SCAN single point (11 atoms, 100 k-points): 5 s on 4 vCPUs (AMD EPYC).", "Our DFT code, HSE06 single point (11 atoms, 128 k-points): 14 s on 16 vCPUs (AMD EPYC).", "Our DFT code, r²SCAN single point with band energies (11 atoms, 196 k-points, bands at 4 k-points): 6 s on 4 vCPUs (AMD EPYC).", "Our DFT code, r²SCAN DFPT permittivity and Born charges with their ground state (11 atoms, 100 k-points): 41 s on 16 vCPUs (AMD EPYC).", "Our DFT code, HSE06 DFPT permittivity and Born charges with their ground state (11 atoms, 100 k-points): 31 min on 16 vCPUs (AMD EPYC).", "Our DFT code, r²SCAN DFPT Γ-point phonons with their ground state (11 atoms, 100 k-points): 2.1 min on 16 vCPUs (AMD EPYC).", "pydefect, finite-size charge corrections, 16 runs: 2 to 3 s each on 4 vCPUs (AMD EPYC), summing to 40 s.", "Its runs, timed or not, include those on the perfect crystal, and any on an element, but not those behind its hull of competing phases."]}}